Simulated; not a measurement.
{"formula": "Ce2PdIn8", "space_group": "P4/mmm", "property": "altermagnetism and spin splitting", "method": {"name": "r²SCAN", "program": "dft", "known_error": "Its classing of a given order agreed with a second analysis for all 137 antiferromagnets in our tests, so it is as sure as the calculated order and structure."}, "notes": ["These values belong to the calculated collinear order, which may well not be the real one, and another order would have others.", "The remaining notes are on the crystal's structure and ground state.", "r²SCAN leaves the 4f electron of trivalent Ce at the Fermi level, which can make an insulator a metal. A partly filled 4f shell has several states in r²SCAN, and a calculation can end in one that is up to 0.1 eV per atom above the lowest.", "r²SCAN can give a metal moments that are too large, or that the real one lacks, and can choose the wrong order."], "structure": {"cell": {"a": 4.729, "c": 12.185}, "sites": [["Ce", "2g", 0, 0, 0.3092], ["Pd", "1a", 0, 0, 0], ["In", "2e", 0, 0.5, 0.5], ["In", "2h", 0.5, 0.5, 0.3065], ["In", "4i", 0, 0.5, 0.1231]], "relaxed_in": "r²SCAN", "starting_structure": "a calculated one from the Materials Project"}, "values": {"is_altermagnet": false, "largest_spin_moment_within_a_sphere_μB": 0.97}, "ground_state": {"method": "r²SCAN", "program": "dft", "energy_above_hull_meV_per_atom": 0, "magnetic_order": "antiferromagnetic"}, "notes_on_the_results": {"notes": ["In the calculated order, spins are opposed in all of the Ce–Ce pairs at 4.65 Å and in all at 4.73 Å. The real crystal's pattern can be another.", "It isn't an altermagnet, since a translation takes one spin's atoms to the other's, which makes the two spins' bands the same at every k-point. None of the orders that were searched is one."]}}